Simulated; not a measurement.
{"formula": "Y4CoCu3", "space_group": "Pmm2", "property": "electric field gradients and quadrupole couplings", "method": {"name": "r²SCAN", "program": "dft", "known_error": "In our tests on 74 crystals, none a known magnet or with a U, 83 quadrupole couplings lay typically 10% from the measured ones, but small ones can be far off, and in four salts with nearly degenerate d orbitals Fe's Mössbauer splittings were mostly 1.6 to 3 times too large."}, "notes": ["The gradients are for atoms at rest. Vzz is the tensor's principal value of largest size. A coupling is the size of eQVzz/h, for the isotope's tabulated quadrupole moment Q (Stone, IAEA, INDC(NDS)-0833, 2021). A site's number counts its element's sites in the structure's order.", "The gradients are those of the magnetic state, whose order, uneven filling of the orbitals or slight distortion can give a site a gradient or an asymmetry that the structure's symmetry forbids. Where it makes a site's atoms differ, the largest is given. An NQR line leaves out the hyperfine field of that order, which would split it.", "The remaining notes are on the crystal's structure and ground state.", "r²SCAN puts the magnetic metals Cr, Fe and Co too low in energy beside many of their compounds, so one that has been made can seem unstable, most of all where that element is among its competing phases.", "r²SCAN can give a metal moments that are too large, or that the real one lacks, and can choose the wrong order."], "caution": "Some of these results are doubtful; see the notes after them.", "structure": {"cell": {"a": 3.726, "b": 4.435, "c": 10.272}, "sites": [["Y", "1a", 0, 0, 0], ["Y", "1b", 0, 0.5, 0.2871], ["Y", "1c", 0.5, 0, 0.5124], ["Y", "1d", 0.5, 0.5, 0.7854], ["Co", "1a", 0, 0, 0.7197], ["Cu", "1b", 0, 0.5, 0.5766], ["Cu", "1c", 0.5, 0, 0.2148], ["Cu", "1d", 0.5, 0.5, 0.0781]], "relaxed_in": "r²SCAN", "starting_structure": "a calculated one from the Alexandria database"}, "values": {"sites": {"Y1": {"Vzz_1e21_V_per_m2": -2.05, "asymmetry": 0.37}, "Y2": {"Vzz_1e21_V_per_m2": 2.72, "asymmetry": 0.82}, "Y3": {"Vzz_1e21_V_per_m2": 1.13, "asymmetry": 0.54}, "Y4": {"Vzz_1e21_V_per_m2": 3.94, "asymmetry": 0.5}, "Co": {"Vzz_1e21_V_per_m2": 3.95, "asymmetry": 0.94, "isotope": "59Co", "quadrupole_coupling_size_MHz": 40.1, "highest_NQR_line_MHz": 7.77}, "Cu1": {"Vzz_1e21_V_per_m2": -5.56, "asymmetry": 0.21, "Vzz_axis": "along b", "isotope": "63Cu", "quadrupole_coupling_size_MHz": 29.6, "highest_NQR_line_MHz": 14.9}, "Cu2": {"Vzz_1e21_V_per_m2": -4.68, "asymmetry": 0.44, "Vzz_axis": "along b", "isotope": "63Cu", "quadrupole_coupling_size_MHz": 24.9, "highest_NQR_line_MHz": 12.8}, "Cu3": {"Vzz_1e21_V_per_m2": -5.4, "asymmetry": 0.33, "Vzz_axis": "along b", "isotope": "63Cu", "quadrupole_coupling_size_MHz": 28.7, "highest_NQR_line_MHz": 14.6}}}, "ground_state": {"method": "r²SCAN", "program": "dft", "energy_above_hull_meV_per_atom": 28, "magnetic_order": "ferromagnetic", "kind_of_order_is_decided_in_this_method": false}, "notes_on_the_results": {"notes": ["By Löwdin's projections, Cu1's d orbitals hold 9.70 electrons, and dxy + dx²−y² − (dxz + dyz)/2 − dz² is 0.00, with z along the axis of Vzz; Cu2's d orbitals hold 9.70 electrons, and dxy + dx²−y² − (dxz + dyz)/2 − dz² is 0.00, with z along the axis of Vzz; Cu3's d orbitals hold 9.70 electrons, and dxy + dx²−y² − (dxz + dyz)/2 − dz² is 0.00, with z along the axis of Vzz. These counts move charge from anions to cations, so they compare only between sites with like neighbours, and to about 0.03 electron. A positive imbalance makes Vzz more positive, but uneven p orbitals, which aren't counted, often outweigh it.", "At Y1, Y2, Y3, Y4 and Co, a coarser mesh of k-points may change the gradient by up to a quarter, or by 0.04 × 10²¹ V/m² where it is small.", "Where the asymmetry is near 1, Vzz's sign and axis say little.", "The remaining notes are on the crystal's structure and ground state.", "The magnetic order is undecided, since the lowest states are too close to rank with confidence."]}, "run_times": {"this_property": ["r²SCAN single point with electric field gradients, 2 runs (8 atoms, spin-polarised): 1.9 min (1,120 k-points) and 3.3 min (2,340 k-points) on 16 vCPUs (AMD EPYC).", "r²SCAN single point (8 atoms, 528 k-points, spin-polarised): 73 s on 16 vCPUs (AMD EPYC).", "Together these used 1.7 vCPU-hours."]}}